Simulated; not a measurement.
{"step": "Ru(C2H5)Cp(CO)2* + H* → Ru(C2H5)(CO)2* + CpH*", "covered_by": "H*, 20 in the cell, or 11.8 a nm²", "abbreviations": {"CpH": "cyclopentadiene, C5H6", "Cp": "cyclopentadienyl, C5H5"}, "face": "Ru(10-15)", "about": "Part of a network of reactions for the thermal atomic layer deposition of Ru on itself. The slab was cut from the crystal at rev-vdW-DF2's lattice (a = 2.711, c = 4.276 Å), and is 7.2 Å thick, with its lowest 50% of atoms held. It has narrow (0001) terraces, between steps of both close-packed sorts. In rev-vdW-DF2's tests of this slab with Cl, CO and an adatom, a finer k-mesh than the energies' moved an energy of adsorption by up to 0.01 eV (0.6%), a wider cell (where the site was the same) by 0.01 eV (0.6%), and more held layers by 0.13 eV (7.0%), where the percentages are of those energies' mean size.", "method": "Plane-wave PAW DFT in our DFT code. rev-vdW-DF2 made the structures and vibrations, from starts that learned potentials proposed, and r²SCAN+rVV10, optB88-vdW and RPBE are single points on those structures. optB88-vdW is close kin to rev-vdW-DF2, so their agreement shows little. RPBE has no dispersion, so it binds large fragments too weakly, to the slab and to each other. A star marks what is adsorbed. Energies are electronic, with no zero-point energy unless they say so. PET-MAD ran with D3 dispersion. The slab is Ru100, with its lowest 50 atoms held, in a cell of 1.69 nm² by 27.5 Å, with a dipole correction. Its k-mesh is 2×2 shifted for structures and 2×2 shifted for energies, which are extrapolated from a Gaussian smearing of 0.2 eV. Each energy had a search for lower electronic states. rev-vdW-DF2's also tested for a magnet, and the other methods have spin only where it found one. In a bond or a structure the slab's atoms are marked (s) and the layer's (l), and z is from the slab's highest atom under the layer alone. Atoms count as bonded within 1.22 times the sum of their covalent radii plus 0.1 Å, and hollows of different stacking aren't told apart. Wavenumbers are with the slab held still, so by the reduced mass the stretch of a bond to one of its atoms is too low, by up to about half where that atom is much the lighter. The layer is held still too, so the stretch of a heavy atom's bond to one of its light atoms can be several times too low. The layer's copies are spectators, and whatever the equation names is added to them. Every structure has that same count, which stay whole on the slab but are arranged anew, and its energy is taken against the layer alone, as its own search arranged it, which needn't be the lowest way. What is added can squeeze the spectators into the rest of a small cell, which can cost more than on a wide face at this coverage. Only a metal atom that is added, bare or in a complex, may bond to spectators, and not if one of its ligands is their like. Any other bond to one counts as another species, and so as another step. Whether such a layer would form, or last at a process's temperature, isn't tested here. Each reactant and product is at its lowest found, in a cell of its own with the whole layer. But Ru(C2H5)Cp(CO)2* was sought by landing the free molecule, so a lower form may lie behind a barrier. A path may pass through such a form, and the values still count from the given one.", "the_layer_alone_in_rev-vdW-DF2": {"copies_by_their_bonds": {"H to 3 Ru": 10, "H to 2 Ru": 10}}, "search": "The learned potential PET-MAD began 64 scans, and refined the lowest. DFT tried 3 of its lowest paths, and a lower one may exist. Moves between sites, of the spectators too, are taken to be faster than the step.", "known_errors": ["Against 15 barriers of small molecules on Ru, Rh, Ir and NiAl, derived from measurements (three are those of functionals that match molecular beams, one of them RPBE), the mean absolute error was 0.41 eV (46% of the mean size) in rev-vdW-DF2, 0.50 (55%) in r²SCAN+rVV10, 0.35 (39%) in optB88-vdW and 0.16 (18%) in RPBE. On average rev-vdW-DF2 put the 7 from the gas 0.56 eV (77%) too low, the 5 splittings on the surface 0.29 eV (31%) too low and the 3 recombinations 0.28 eV (22%) too high. In rev-vdW-DF2, 29 differences between them of over 0.2 eV (0.87 on average) were 58% off, and 86% had the right sign. So rev-vdW-DF2 missed our pass mark (0.2 eV and 25%, with differences under 50% off and 85% right in sign). RPBE met it. Trends between faces are barely tested. No measured case had a halogen, a precursor or a large ligand, or was on Mo or a silicide.", "In all 26 whole reactions that were checked against tabulated enthalpies (of metal halides, carbonyls and RuO₄), all four methods put the way from the gaseous precursor to the film too far uphill, by a mean 1.6 to 1.9 eV a molecule (47% to 57% of the mean size). Their spread doesn't show this error, and how it's shared among the steps is unknown.", "That check is of clean faces. Among spectators only two values were checked, water's binding among O on Ru and CO's barrier to burning among O on Rh (with 0.44 of a layer, against the measured 0.5), and the mean absolute error was 0.18 eV (20% of the mean size) in rev-vdW-DF2, 0.33 (37%) in r²SCAN+rVV10, 0.18 (21%) in optB88-vdW and 0.27 (30%) in RPBE. These are too few for a pass.", "A lower arrangement may exist. A fragment that is no step's reactant has seldom had such a start.", "Of 161 random states and tops on covered faces, a search twice as long from another seed found one lower by over 0.1 eV for 29 (18%), by 1.12 eV at most, and only a higher one for 25. It found one for 1 of the 2 that had none.", "In 14 random cases with no spin in the narrower cells, VASP's r²SCAN+rVV10 gave the saddles' heights over their two ends within 0.008 eV of this program's on average (1.0% of their mean size), and 0.04 eV at worst."], "outcome": "On the lowest proposed path DFT couldn't converge this step's saddle, so the barrier is only an estimate, which may be too high or too low. The top is no stationary point: DFT relaxed it with its reacting coordinates held where PET-MAD's path was highest, and with springs on any other bond within the adsorbate that was about to part. Its distances from the slab were held too, as a first relaxation slid away from that point or was otherwise unsound. ", "in_rev-vdW-DF2": {"apart": {"Ru(C2H5)Cp(CO)2*": "Ru to 3 Ru; C to 1 Ru (×3); O to 1 Ru", "H*": "H to 2 Ru"}, "at_the_top": {"bonds_to_the_slab_Å": {"Ru1–Ru(s)": [2.56, 2.67, 2.92], "C9–Ru(s)": [2.3, 2.38], "H10–Ru(s)": [1.85], "C19–Ru(s)": [1.96, 2.51], "O20–Ru(s)": [2.35], "C21–Ru(s)": [2.0], "O22–Ru(s)": [2.1], "H23–Ru(s)": [1.7]}, "own_bonds_Å": {"Ru1–C2": 2.11, "C2–C5": 1.51, "C9–H10": 1.17, "C9–C11": 1.48, "C11–C13": 1.37, "C13–C15": 1.45, "C9–C17": 1.5, "C15–C17": 1.37, "Ru1–C19": 2.03, "C19–O20": 1.21, "Ru1–C21": 1.93, "C21–O22": 1.23, "Ru1–H23": 1.97}, "bader_charge_e": -0.8, "bader_charges_e": {"Ru1": 0.57, "C2": -0.15, "C5": 0.04, "C9": -0.24, "C11": -0.04, "C13": -0.04, "C15": -0.04, "C17": -0.07, "C19": 0.61, "O20": -1.08, "C21": 0.56, "O22": -1.12}, "work_function_eV": {"the_layer_alone": 5.53, "with_it": 4.79}, "wavenumbers_cm-1": "266i 52i 49 60 75 91 99 116 126 134 142 159 174 202 233 234 250 274 310 352 358 382 424 480 496 516 544 550 633 655 687 750 786 798 818 826 884 900 903 922 1012 1025 1052 1092 1106 1111 1192 1242 1264 1350 1355 1369 1407 1425 1432 1440 1500 1514 1608 2208 2861 2915 2928 2967 3006 3108 3120 3137 3143", "to_the_nearest_spectators_Å": ["H10–H(l) 1.91", "H10–H(l) 1.95", "H12–H(l) 2.10"]}}, "notes": ["Ru(C2H5)Cp(CO)2* is bound differently on the clean face (Ru to 4 Ru; C to 1 Ru (×4); O to 1 Ru (×2); C to 3 Ru), so the two faces' values are of unlike states.", "Some of the clean face's values are from a cell of another width.", "The clean face's top is no saddle."], "run_times": ["a search for a fragment's layers with the learned potential PET-MAD (140 atoms): 1,670 s on 16 vCPUs (AMD EPYC).", "anneals by molecular dynamics, and relaxations with a learned potential, and not DFT (120 atoms): 63 s on one shared H100.", "relaxations with a learned potential, and not DFT (120 atoms): 1 s on one shared H100.", "rev-vdW-DF2 relaxation of a slab in our DFT code, 4 runs (120 atoms): 158 to 213 s each on 16 vCPUs (AMD EPYC).", "rev-vdW-DF2 single point on a slab in our DFT code, with a search for lower electronic states, 4 runs (120 to 143 atoms): 84 to 1,291 s each on 16 vCPUs (AMD EPYC, Intel Xeon).", "a search for a fragment's poses with the learned potential PET-MAD (122 atoms): 2,779 s on 16 vCPUs (AMD EPYC).", "a search for a step's saddles with the learned potential PET-MAD, 2 runs (123 to 143 atoms): 6,637 to 7,267 s each on 16 vCPUs (AMD EPYC).", "a search for a fragment's poses among spectators with the learned potential PET-MAD (142 atoms): 1,395 s on 16 vCPUs (Intel Xeon).", "rev-vdW-DF2 search for a saddle and its ends in our DFT code, with the learned potential PET-MAD choosing the steps (143 atoms): 9,397 s on 16 vCPUs (Intel Xeon).", "r²SCAN+rVV10 single point on a slab in our DFT code, with a search for lower electronic states, 2 runs (120 to 143 atoms): 261 to 459 s each on 16 vCPUs (AMD EPYC).", "optB88-vdW single point on a slab in our DFT code, with a search for lower electronic states, 2 runs (120 to 143 atoms): 77 to 155 s each on 16 vCPUs (AMD EPYC, Intel Xeon).", "RPBE single point on a slab in our DFT code, with a search for lower electronic states, 2 runs (120 to 143 atoms): 51 to 143 s each on 16 vCPUs (AMD EPYC, Intel Xeon).", "rev-vdW-DF2 relaxation of a held top in our DFT code, with the learned potential PET-MAD choosing the steps (143 atoms): 301 s on 16 vCPUs (Intel Xeon).", "rev-vdW-DF2 force constants of an adsorbate by finite differences in our DFT code, 4 runs (143 atoms): 1,146 to 2,115 s each on 16 vCPUs (AMD EPYC, Intel Xeon)."]}